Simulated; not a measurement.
{"formula": "LaCuSe2", "space_group": "P2_1/c", "property": "infrared spectrum", "method": {"name": "r²SCAN, from the harmonic vibrations at Γ and the Born charges", "program": "dft", "known_error": "In our tests of r²SCAN on 200 measured infrared and Raman lines of 41 crystals, half of the frequencies were within 1.6% and nine in ten within 7%, soft ones worst, but no intensity was compared with a measurement."}, "notes": ["By symmetry, the optical modes are 12Ag + 12Bg, seen in Raman spectra alone; and 11Au + 10Bu, seen in infrared spectra alone.", "Only a few kinds of bond are examined in naming a mode's motion, so it may also stretch others.", "The lines are at their harmonic, transverse frequencies. Stability away from Γ wasn't calculated. Intensities are areas, averaged over directions and for a mole of the formula as it's written. A relative one has the largest as 100, and is null where symmetry forbids the line. Brackets give the direction of the field that is absorbed. Only the main shares of the kinetic energy are given.", "The remaining notes are on the crystal's structure and ground state.", "r²SCAN puts Cu's and Ag's filled d levels too high, so such a compound's gap is typically 0.6 to 1.1 eV too narrow, and can close."], "caution": "Some of these results are doubtful; see the notes after them.", "structure": {"cell": {"a": 6.853, "b": 7.596, "c": 7.24, "beta": 97.26}, "sites": [["La", "4e", 0.191, 0.0503, 0.2999], ["Cu", "4e", 0.4314, 0.6571, 0.452], ["Se", "4e", 0.0901, 0.7249, 0.4985], ["Se", "4e", 0.4088, 0.1144, 0.7229]], "relaxed_in": "r²SCAN", "starting_structure": "a measured one from the Crystallography Open Database"}, "values": {"infrared_active_lines": 21, "strongest_line_cm-1": 152, "its_intensity_km_per_mol": 119, "total_intensity_km_per_mol": 963, "highest_polar_longitudinal_frequency_cm-1": 213, "lines": [{"frequency_cm-1": 57, "symmetry": "Ag", "relative_intensity": null, "raman_active": true, "kinetic_energy": "Cu 79%"}, {"frequency_cm-1": 60, "symmetry": "Au (∥ b)", "relative_intensity": 0, "raman_active": false, "kinetic_energy": "Cu 67%, La 17%, Se 16%"}, {"frequency_cm-1": 68, "symmetry": "Bg", "relative_intensity": null, "raman_active": true, "kinetic_energy": "La 67%, Se 22%"}, {"frequency_cm-1": 69, "symmetry": "Bu (⊥ b)", "relative_intensity": 24, "raman_active": false, "kinetic_energy": "Cu 49%, Se 35%, La 17%"}, {"frequency_cm-1": 73, "symmetry": "Bu (⊥ b)", "relative_intensity": 2, "raman_active": false, "kinetic_energy": "Cu 73%"}, {"frequency_cm-1": 74, "symmetry": "Au (∥ b)", "relative_intensity": 2, "raman_active": false, "kinetic_energy": "La 60%, Se 22%, Cu 17%"}, {"frequency_cm-1": 76, "symmetry": "Bg", "relative_intensity": null, "raman_active": true, "kinetic_energy": "Cu 92%", "motion": "stretches Cu–Se"}, {"frequency_cm-1": 78, "symmetry": "Ag", "relative_intensity": null, "raman_active": true, "kinetic_energy": "La 66%, Se 24%"}, {"frequency_cm-1": 79, "symmetry": "Ag", "relative_intensity": null, "raman_active": true, "kinetic_energy": "Cu 44%, Se 41%, La 16%"}, {"frequency_cm-1": 88, "symmetry": "Au (∥ b)", "relative_intensity": 15, "raman_active": false, "kinetic_energy": "Cu 54%, Se 44%"}, {"frequency_cm-1": 89, "symmetry": "Ag", "relative_intensity": null, "raman_active": true, "kinetic_energy": "La 65%, Se 25%"}, {"frequency_cm-1": 90, "symmetry": "Bg", "relative_intensity": null, "raman_active": true, "kinetic_energy": "Cu 41%, Se 32%, La 28%"}, {"frequency_cm-1": 91, "symmetry": "Ag", "relative_intensity": null, "raman_active": true, "kinetic_energy": "Cu 47%, Se 37%, La 17%"}, {"frequency_cm-1": 92, "symmetry": "Au (∥ b)", "relative_intensity": 3, "raman_active": false, "kinetic_energy": "La 63%, Cu 28%"}, {"frequency_cm-1": 94, "symmetry": "Bg", "relative_intensity": null, "raman_active": true, "kinetic_energy": "La 66%, Se 17%, Cu 17%"}, {"frequency_cm-1": 97, "symmetry": "Bu (⊥ b)", "relative_intensity": 48, "raman_active": false, "kinetic_energy": "La 40%, Se 31%, Cu 29%"}, {"frequency_cm-1": 104, "symmetry": "Au (∥ b)", "relative_intensity": 14, "raman_active": false, "kinetic_energy": "La 58%, Cu 31%"}, {"frequency_cm-1": 104, "symmetry": "Bg", "relative_intensity": null, "raman_active": true, "kinetic_energy": "Cu 46%, Se 43%"}, {"frequency_cm-1": 120, "symmetry": "Ag", "relative_intensity": null, "raman_active": true, "kinetic_energy": "Se 63%, La 32%"}, {"frequency_cm-1": 125, "symmetry": "Bu (⊥ b)", "relative_intensity": 56, "raman_active": false, "kinetic_energy": "Se 84%"}, {"frequency_cm-1": 126, "symmetry": "Ag", "relative_intensity": null, "raman_active": true, "kinetic_energy": "Se 79%, La 15%"}, {"frequency_cm-1": 128, "symmetry": "Bg", "relative_intensity": null, "raman_active": true, "kinetic_energy": "La 73%, Se 20%"}, {"frequency_cm-1": 134, "symmetry": "Au (∥ b)", "relative_intensity": 81, "raman_active": false, "kinetic_energy": "Se 68%, Cu 24%", "motion": "stretches Cu–Se"}, {"frequency_cm-1": 136, "symmetry": "Bu (⊥ b)", "relative_intensity": 47, "raman_active": false, "kinetic_energy": "Se 52%, Cu 44%", "motion": "stretches Cu–Se"}, {"frequency_cm-1": 137, "symmetry": "Au (∥ b)", "relative_intensity": 8, "raman_active": false, "kinetic_energy": "Se 92%"}, {"frequency_cm-1": 141, "symmetry": "Ag", "relative_intensity": null, "raman_active": true, "kinetic_energy": "Se 63%, La 36%"}, {"frequency_cm-1": 151, "symmetry": "Bu (⊥ b)", "relative_intensity": 73, "raman_active": false, "kinetic_energy": "Se 56%, La 41%"}, {"frequency_cm-1": 152, "symmetry": "Bg", "relative_intensity": null, "raman_active": true, "kinetic_energy": "Se 71%, Cu 22%"}, {"frequency_cm-1": 152, "symmetry": "Bu (⊥ b)", "relative_intensity": 100, "raman_active": false, "kinetic_energy": "Se 52%, Cu 33%, La 16%", "motion": "stretches Cu–Se"}, {"frequency_cm-1": 153, "symmetry": "Au (∥ b)", "relative_intensity": 88, "raman_active": false, "kinetic_energy": "Se 71%, La 20%", "motion": "stretches Cu–Se"}, {"frequency_cm-1": 154, "symmetry": "Ag", "relative_intensity": null, "raman_active": true, "kinetic_energy": "Se 47%, Cu 33%, La 20%"}, {"frequency_cm-1": 157, "symmetry": "Ag", "relative_intensity": null, "raman_active": true, "kinetic_energy": "Se 53%, Cu 43%", "motion": "stretches Cu–Se"}, {"frequency_cm-1": 158, "symmetry": "Bu (⊥ b)", "relative_intensity": 57, "raman_active": false, "kinetic_energy": "La 68%, Se 23%"}, {"frequency_cm-1": 161, "symmetry": "Au (∥ b)", "relative_intensity": 55, "raman_active": false, "kinetic_energy": "Se 73%, La 17%"}, {"frequency_cm-1": 162, "symmetry": "Bg", "relative_intensity": null, "raman_active": true, "kinetic_energy": "Se 74%, La 18%"}, {"frequency_cm-1": 168, "symmetry": "Bu (⊥ b)", "relative_intensity": 84, "raman_active": false, "kinetic_energy": "Se 81%", "motion": "stretches Cu–Se"}, {"frequency_cm-1": 168, "symmetry": "Bg", "relative_intensity": null, "raman_active": true, "kinetic_energy": "Se 73%, Cu 26%", "motion": "stretches Cu–Se"}, {"frequency_cm-1": 170, "symmetry": "Ag", "relative_intensity": null, "raman_active": true, "kinetic_energy": "Se 75%, La 18%"}, {"frequency_cm-1": 172, "symmetry": "Bg", "relative_intensity": null, "raman_active": true, "kinetic_energy": "Se 79%", "motion": "stretches Cu–Se"}, {"frequency_cm-1": 174, "symmetry": "Au (∥ b)", "relative_intensity": 13, "raman_active": false, "kinetic_energy": "Se 61%, Cu 33%", "motion": "stretches Cu–Se"}, {"frequency_cm-1": 177, "symmetry": "Bg", "relative_intensity": null, "raman_active": true, "kinetic_energy": "Se 80%, Cu 15%", "motion": "stretches Cu–Se"}, {"frequency_cm-1": 180, "symmetry": "Ag", "relative_intensity": null, "raman_active": true, "kinetic_energy": "Se 77%, Cu 18%", "motion": "stretches Cu–Se"}, {"frequency_cm-1": 184, "symmetry": "Bg", "relative_intensity": null, "raman_active": true, "kinetic_energy": "Se 83%, La 16%"}, {"frequency_cm-1": 185, "symmetry": "Au (∥ b)", "relative_intensity": 33, "raman_active": false, "kinetic_energy": "Se 89%"}, {"frequency_cm-1": 186, "symmetry": "Bu (⊥ b)", "relative_intensity": 4, "raman_active": false, "kinetic_energy": "Se 85%", "motion": "stretches Cu–Se"}]}, "ground_state": {"method": "r²SCAN", "program": "dft", "energy_above_hull_meV_per_atom": 0, "magnetic_order": "none"}, "notes_on_the_results": {"notes": ["The second strongest line, at 153 cm⁻¹, is 88% as strong as the strongest, so a small error could make them change places.", "The Born charges, as means over directions and each element's atoms, are 4.36 for La, 0.86 for Cu and −2.61 for Se. A line's dipole needn't follow from the mean Born charges, since their principal values run from 0.62 to 1.20 for Cu and from −3.15 to −1.85 for Se."]}, "run_times": {"this_property": ["r²SCAN DFPT Γ-point phonons, permittivity and Born charges with their ground state (16 atoms, 60 k-points, further k-points of its own for the field's response): 4.2 min on 16 vCPUs (AMD EPYC)."]}}